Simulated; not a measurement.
{"film": "amorphous In–Ga–Zn oxide (In:Ga:Zn = 2:1:3)", "defect": "one added H", "method": "Plane-wave PAW DFT in VASP 6.6.1, with the potentials In_d, Ga_d_GW, Zn, O and H, at 450 eV, in a periodic amorphous cell of about 72 metal atoms, made self-consistent at the one k-point (¼, ¼, ¼). Each run begins with a rough one in PBEsol, which in a charged cell gives a BRMIX warning, as it starts from neutral atoms. Every run is a single point at a structure that r²SCAN relaxed in our DFT code, in a cell that a learned potential had quenched. A defect's structure is a minimum from a search about one site. It needn't be the lowest there, nor its charge the stable one. The cell has one defect for about 100 O, and a uniform background cancels any charge. Its O are matched to the perfect film's by the least movement, which also names any vacant site, and a distance from the defect is from the nearest of that site and its H. r²SCAN and LAK are meta-GGAs, and HSE06 is a screened hybrid. A hyperfine coupling, as ESR or ENDOR sees it, is between the cell's one unpaired electron and a nucleus, with the atoms at rest, scalar relativity and no spin–orbit coupling. It has an isotropic (Fermi contact) part and a dipolar one, and its principal values include both. The core's polarisation is included for O, and left out for the metals. The nuclear g-factors are 5.586 for ¹H, −0.758 for ¹⁷O, 1.231 for ¹¹⁵In, 1.344 for ⁶⁹Ga and 0.350 for ⁶⁷Zn, from PySCF's table. An atom's spin is that within its own sphere, so the atoms' spins add up to less than one, and H's small sphere holds only about 37% of a neutral H atom's. The spread is the share of the atoms over which the spin lies, by the participation ratio of their spins' sizes. The pattern's standard deviation is that in field of all the ESR lines together, resolved splittings included, from the couplings of all the cell's In, Ga and H, taken as those isotopes, over all directions, at a g of 2 and in a much greater field. It isn't one line's width, and where one nucleus gives most of it, ESR may see separate lines. In, Ga and Zn count as bonded to O within 2.65, 2.35 and 2.5 Å, and to H within 2.45, 2.2 and 2.25, and H to O within 1.3.", "film's_making": "The film is modelled by 7 cubic, periodic and stoichiometric cells of 162 atoms, with no surface and no hydrogen of their own. A learned potential cooled each from a melt, at 10 K/ps from 1,900 to 700 K, at no pressure. 3 more of this film's cells were dropped for beginning to crystallise. r²SCAN relaxed the cells to zero pressure, though a cube keeps a shear stress of about 1 GPa, and aged them: it put a vacancy (neutral, and +2) or a proton at each O, or a hydride beside each metal atom, relaxed, undid that and relaxed again, and kept any form that was over 0.04 eV lower with no O–O or metal–metal bond. A wider search can still find lower ones. A sputtered or ALD film isn't made so, and its structure may differ.", "known_errors": "Such a form is almost never the stable one, and many sites have none. Of about 2,100, 99% lay over the mean of the two neighbouring charges in HSE06, and a neutral H atom by 1.7 to 3.2 eV. In eight small radicals in r²SCAN, each element's largest principal values were on average within 3% of those of PySCF with all electrons. In another, whose spin lies in a p orbital of O, r²SCAN's isotropic part there was 50% too large, and HSE06's 4%. At a Zn with spin in its d shell, the core's term that is left out can exceed the isotropic coupling. In six defects' cells in r²SCAN, four k-points moved the largest isotropic coupling by at most 3%, though in three the gap closed, so a larger cell, which wasn't tried, might not hold the electron so. LAK's and HSE06's values are at r²SCAN's structure, and would differ at their own. No second code has repeated a film.", "lab_check": "Against the largest principal values at ten nuclei, of interstitial Zn in ZnSe, H in CaF₂, muonium in MgO and the radicals ZnH, GaO and InO, HSE06's median miss was 5%, with eight within 30%, which passes our bars of 15% and three quarters. r²SCAN's was 5%, and LAK's 6%. But the only Ga and In among them, in GaO and InO, were 46 and 68% too small in HSE06, 30 and 44% in r²SCAN, and 10 and 12% in LAK. We found no measured coupling of a vacancy, or in a film.", "series": "Hyperfine couplings: added H atoms in amorphous In–Ga–Zn oxide (In:Ga:Zn = 2:1:3)", "cell": {"name": "cell 6, site 119", "atoms_with_no_defect": "In24 Ga12 Zn36 O90", "side_Å": 12.56, "film's_density_g/cm³": 6.06}, "charge": "0", "hydrogen_is": "H on metal", "atoms_within_4_Å_of_the_defect_or_described_below,_by_their_numbers_in_this_cell,_xyz_in_Å": "H 162: 0.00 0.00 0.00; Zn 58: 0.56 1.31 -0.91; Zn 63: -1.54 0.02 0.71; O 142: 1.70 -0.16 -1.84; Zn 40: 1.84 -1.84 -0.41; O 120: -1.37 1.78 -1.39; O 140: -2.26 -1.60 -0.09; O 150: 1.73 2.11 0.51; Zn 61: 0.55 -1.02 2.53; O 92: 0.82 -2.41 1.20; O 119: 0.16 -2.52 -1.46; O 117: -1.63 1.81 1.61; O 128: -1.35 -0.71 2.56; O 110: 1.08 0.83 2.80; Zn 71: 0.26 2.54 1.78; In 11: 0.18 -1.00 -3.16; O 161: 3.09 -0.90 0.95; In 20: -0.91 -3.28 0.48; In 16: 2.95 0.98 1.83; O 129: 0.79 3.12 -1.75; Zn 65: -1.47 0.97 3.45; Zn 66: -2.43 -2.39 -1.95; Ga 25: -1.04 3.67 -1.11; Zn 36: -3.34 1.80 -1.21; Zn 38: -4.35 -1.05 -0.03", "electrons": "one fewer than O²⁻, OH⁻, H⁻ and H₂ need, as with a neutral H atom or a hole on O", "energy_over_the_mean_of_the_two_neighbouring_charges'_forms_(at_−1,_the_one_that_was_searched_as_H⁻_on_metal)_in_HSE06_in_dft,_which_is_positive_if_this_form_is_never_the_stable_one_eV": 2.55, "spin's_spread": {"r²SCAN": 0.091, "LAK": 0.093, "HSE06": 0.062}, "atom_with_the_most_spin_in_its_sphere": {"r²SCAN": "O 140", "HSE06": "O 120"}, "nuclei,_which_are_any_H_and_the_atoms_with_the_most_spin_or_contact_density": [{"nucleus": "¹H of atom 162", "neighbours_(and_how_many_O_each_metal_has)": "Zn at 1.69 Å (4 O), Zn at 1.70 Å (3 O); nearest O at 2.51 and 2.64 Å", "spin_in_s,_p_and_d": {"r²SCAN": "0.092 0.000 0.000", "HSE06": "0.142 0.000 0.000"}, "isotropic_coupling_MHz": {"r²SCAN": 357, "HSE06": 541}, "principal_values_MHz": {"r²SCAN": [356, 357, 358], "HSE06": [540, 541, 541]}}, {"nucleus": "¹⁷O of atom 120", "neighbours_(and_how_many_O_each_metal_has)": "Ga at 1.93 Å (5 O), Zn at 1.97 Å (4 O), Zn at 2.05 Å (4 O)", "from_the_defect_Å": 2.64, "in_the_perfect_film": "Zn at 1.93 Å (4 O), Zn at 1.99 Å (4 O), Zn at 2.00 Å (4 O), In at 2.48 Å (6 O)", "moved_from_there_Å": 1.26, "spin_in_s,_p_and_d": {"r²SCAN": "0.003 0.107 0.000", "HSE06": "0.004 0.155 0.000"}, "isotropic_coupling_MHz": {"r²SCAN": -23.9, "HSE06": -24.7}, "principal_values_MHz": {"r²SCAN": [-3.5, -3.8, -64.3], "HSE06": [4.3, 4.6, -82.9]}}, {"nucleus": "¹⁷O of atom 140", "neighbours_(and_how_many_O_each_metal_has)": "Zn at 1.94 Å (3 O), Zn at 2.02 Å (4 O), Zn at 2.16 Å (5 O), In at 2.24 Å (6 O)", "from_the_defect_Å": 2.77, "in_the_perfect_film": "Zn at 1.97 Å (4 O), Zn at 2.01 Å (4 O), Zn at 2.04 Å (5 O), In at 2.14 Å (6 O)", "moved_from_there_Å": 0.36, "spin_in_s,_p_and_d": {"r²SCAN": "0.002 0.113 0.000", "HSE06": "0.002 0.111 0.000"}, "isotropic_coupling_MHz": {"r²SCAN": -14.8, "HSE06": -8.6}, "principal_values_MHz": {"r²SCAN": [6.2, 6.6, -57.3], "HSE06": [12.0, 12.6, -50.4]}}, {"nucleus": "⁶⁷Zn of atom 58", "neighbours": "O at 2.01, 2.01, 2.05 and 2.07 Å; H at 1.69 Å; nearest metal Ga at 2.86 Å", "from_the_defect_Å": 1.69, "in_the_perfect_film": "O at 1.93, 1.94, 2.02 and 2.04 Å; nearest metal Zn at 2.90 Å", "moved_from_there_Å": 0.07, "spin_in_s,_p_and_d": {"r²SCAN": "-0.007 -0.005 0.077", "HSE06": "-0.012 -0.007 0.083"}, "isotropic_coupling_MHz": {"r²SCAN": -31.6, "HSE06": -52.1}, "principal_values_MHz": {"r²SCAN": [-15.6, -33.2, -46.0], "HSE06": [-33.2, -55.4, -67.8]}}, {"nucleus": "⁶⁷Zn of atom 63", "neighbours": "O at 1.94, 1.99 and 2.01 Å; H at 1.70 Å; nearest metal Zn at 2.90 Å", "from_the_defect_Å": 1.7, "in_the_perfect_film": "O at 1.99, 1.99, 2.01 and 2.10 Å; nearest metal Zn at 2.86 Å", "moved_from_there_Å": 0.47, "spin_in_s,_p_and_d": {"r²SCAN": "-0.007 0.011 0.043", "HSE06": "-0.010 0.017 0.043"}, "isotropic_coupling_MHz": {"r²SCAN": -33.0, "HSE06": -46.2}, "principal_values_MHz": {"r²SCAN": [-22.8, -31.5, -44.6], "HSE06": [-31.4, -48.2, -59.0]}}, {"nucleus": "⁶⁷Zn of atom 38", "neighbours": "O at 1.99, 2.00, 2.07, 2.12 and 2.16 Å; nearest metal Zn at 3.03 Å", "from_the_defect_Å": 4.48, "in_the_perfect_film": "O at 2.04, 2.05, 2.08, 2.08 and 2.16 Å; nearest metal Zn at 2.94 Å", "moved_from_there_Å": 0.2, "spin_in_s,_p_and_d": {"r²SCAN": "-0.004 -0.002 0.025", "HSE06": "-0.003 -0.001 0.008"}, "isotropic_coupling_MHz": {"r²SCAN": -15.8, "HSE06": -11.3}, "principal_values_MHz": {"r²SCAN": [-11.8, -14.6, -21.0], "HSE06": [-10.3, -10.6, -13.0]}}, {"nucleus": "¹¹⁵In of atom 20", "neighbours": "O at 2.07, 2.12, 2.24, 2.25, 2.28 and 2.34 Å; nearest metal Zn at 3.00 Å", "from_the_defect_Å": 3.44, "in_the_perfect_film": "O at 2.14, 2.17, 2.17, 2.19, 2.21 and 2.28 Å; nearest metal Zn at 2.95 Å", "moved_from_there_Å": 0.08, "spin_in_s,_p_and_d": {"r²SCAN": "-0.001 -0.001 0.000", "HSE06": "-0.001 -0.001 0.000"}, "isotropic_coupling_MHz": {"r²SCAN": -31.7, "HSE06": -29.2}, "principal_values_MHz": {"r²SCAN": [-30.9, -31.8, -32.4], "HSE06": [-28.3, -29.0, -30.2]}}], "ESR_pattern's_standard_deviation_mT": {"whole": {"r²SCAN": 8.3, "HSE06": 10.7}, "without_the_nucleus_that_adds_most": {"r²SCAN": 5.3, "HSE06": 4.5}}, "notes": ["In LAK the spin spreads over more than a quarter of the atoms, as a band's does, or the gap is under 0.05 eV, so there are no couplings."], "run_times": ["r²SCAN single point with spin, and hyperfine couplings, in VASP (163 atoms): 2,004 s on 16 vCPUs (AMD EPYC).", "LAK single point with spin, and hyperfine couplings, in VASP (163 atoms): 2,322 s on 16 vCPUs (AMD EPYC).", "HSE06 single point with spin, and hyperfine couplings, in VASP (163 atoms): 4,103 s on 32 vCPUs (AMD EPYC)."]}